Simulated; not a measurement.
{"formula": "Ag2CuF4", "space_group": "Cmmm", "property": "orbital make-up of the electronic states", "method": {"name": "r²SCAN+U (U = 3 eV on Cu), with Löwdin's projections of the states", "program": "our DFT code", "known_error": "In our tests on eleven compounds of Cr to Ni, VASP's U, which acts on other orbitals than our DFT code's, gave the d states 1 to 9 points more of the valence edge, in one made the lowest empty state another band's, and moved the d states' centre up by up to 0.4 eV and the anion's p down by up to 0.6 in the five where those were compared, while another choice of orbitals often changes a share by 10 to 60% of itself."}, "notes": ["Our DFT code projects the states on free atoms' orbitals, made orthogonal by Löwdin's method, and our own script averages over energy, so counts and shares are approximate.", "A shell's centre is the mean energy of the middle 80% of its filled states, over all its element's atoms, and its marks are the means around their 10% and 90% points. Its count includes its share of the bonds, so a formally empty shell has one too.", "What a shell has below the lowest energy that is counted, as in the 2s bands of N, O and F, is left out, so its count can be short.", "Energies are from the valence-band top, and states are counted down to −12 eV. A shell may have gaps between its marks, so its centre is a mean and needn't be a level. Weight in a distant band can pull a mark far out, and the centre too.", "The U lowers the filled states of the shell that it acts on and raises the empty ones, so these figures depend on its size.", "The shares of the highest filled and the lowest empty state are means over any states that are degenerate with them. Those within 0.3 eV can differ, since a flatter band nearby can outweigh that state.", "The rest of the states lies in shells that aren't named, such as most elements' outer s, or in no orbital, as between the atoms. At the lowest empty state it is so large that the named shells are a poor description. Most metals' empty p shells aren't projected on, so their neighbours' counts and shares take in part of that weight.", "The remaining notes are on the crystal's structure and ground state.", "In our tests on five chlorides and bromides, the gap in r²SCAN with a U was up to 1.5 eV too narrow. We have tested no fluoride, whose gap may be several eV too narrow.", "r²SCAN+U can choose the wrong magnetic order, or give one to a crystal that really has none.", "Where Cu is beyond divalent, the gap and the moments can be false: r²SCAN with a U gave both to LaCuO₃, whose films are paramagnetic metals (Wang et al., arXiv:2504.07369, 2025)."], "caution": "The crystal's structure or ground state is in some doubt; see the notes after the results.", "structure": {"cell": {"a": 7.724, "b": 9.223, "c": 3.148}, "sites": [["Ag", "4e", 0.25, 0.25, 0], ["Cu", "2c", 0.5, 0, 0.5], ["F", "4g", 0.3192, 0, 0], ["F", "4j", 0, 0.2954, 0.5]], "relaxed_in": "r²SCAN+U (U = 3 eV on Cu)", "starting_structure": "a calculated one from the Alexandria database"}, "values": {"filled_shells": {"Ag 4d": {"electrons_per_atom": 9.9, "centre_eV": -1.37, "lower_mark_eV": -3.0, "upper_mark_eV": -0.6}, "Cu 3d": {"electrons_per_atom": 9.1, "centre_eV": -4.08, "lower_mark_eV": -6.4, "upper_mark_eV": -2.0}, "F 2p": {"electrons_per_atom": 5.7, "centre_eV": -4.32, "lower_mark_eV": -5.9, "upper_mark_eV": -1.9}}, "shares_within_0.3_eV_of_the_valence_band_top_percent": {"Ag 4d": 74, "F 2p": 25, "the rest": 1}, "shares_within_0.3_eV_of_the_conduction_band_bottom_percent": {"Cu 3d": 59, "F 2p": 13, "Ag 4d": 1, "the rest": 27}, "shares_of_the_highest_filled_state_percent": {"Ag 4d": 72, "F 2p": 27, "the rest": 1}, "shares_of_the_lowest_empty_state_percent": {"Cu 3d": 10, "F 2p": 3, "Ag 4d": 2, "the rest": 84}, "other_spins_edge_below_the_valence_band_top_eV": 0.02, "other_spins_edge_above_the_conduction_band_bottom_eV": 0.05, "top_and_bottom_have_opposite_spins": false}, "ground_state": {"method": "r²SCAN+U", "program": "our DFT code", "energy_above_hull_meV_per_atom": 54, "magnetic_order": "ferromagnetic", "kind_of_order_is_decided_in_this_method": false}, "notes_on_the_results": {"notes": ["The remaining notes are on the crystal's structure and ground state.", "The crystal lies 54 meV per atom above another structure of this formula, one from our own calculations in space group P2_1/c.", "The magnetic order is undecided, since the lowest states are too close to rank with confidence.", "The electrons with a U may settle in several states, and this is the lowest that a search found in this cell."]}, "run_times": {"this_property": ["Our DFT code, r²SCAN+U single point with density of states (7 atoms, 200 k-points, 1,800-point k-mesh for the density of states, spin-polarised): 23 s on 16 vCPUs (AMD EPYC)."]}}